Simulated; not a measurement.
{"formula": "ZrO2", "space_group": "Pca2_1", "property": "point defect", "of": {"defect": "Dy on Zr's site"}, "method": {"name": "HSE06 supercell at one k-point, with the atoms relaxed from where r²SCAN left them after a search in PBEsol, and corrected for its size, with r²SCAN's changes of energy in a larger supercell of 192 atoms, with the 4f electrons of Dy held in the core, as many as Dy³⁺ has", "program": "VASP 6.6.1, with our DFT code for the band gap and the permittivities, and pydefect 0.10.1 for the correction", "known_error": "This sort of defect wasn't checked systematically, but donors' levels deeper than 0.1 eV were 0.3 eV from measured ones on average, and anion vacancies' 0.5 eV; any level at which the 4f shell of Dy gains or loses an electron is missing, and so is any charge that needs one; it binds localised holes less deeply than our study in r²SCAN, by up to 2 eV in the widest gaps; those tests had no larger supercell and no relaxation in the hybrid."}, "notes": ["Charges from +1 to −1 were calculated, in a supercell of 96 atoms whose images lie 10.6 Å apart. There, at one mean-value k-point, away from Γ, VASP relaxed 25 defect structures with PBEsol, and then, with r²SCAN, the best at each charge that the defect held. A relaxation stops, often at its first step in the second functional, once it is predicted to gain under 4 meV more in the first or 8 meV in the second, and that gain is counted. One that runs out of steps may have up to 50 meV left. The size correction (after Kumagai and Oba) uses a static permittivity of 22 to 28 by axis.", "The 4f electrons of Dy are held in the core, so any band edge, level or trapping that they would bring is left out.", "This Dy has no valence electron left to give once the defect's charge is −1, so at +1 the further holes are on the host's atoms, some of which may have formed a new bond. Only the nearest neighbours are listed, so longer bonds may be left out.", "The remaining notes are on the crystal's structure and ground state.", "The gap in r²SCAN is typically 20 to 30% too narrow, by our tests."], "caution": "Some of these results are doubtful; see the notes after them.", "structure": {"cell": {"a": 5.287, "b": 5.073, "c": 5.098}, "sites": [["Zr", "4a", 0.0306, 0.2336, 0], ["O", "4a", 0.1342, 0.4323, 0.3582], ["O", "4a", 0.2294, 0.9637, 0.7512]], "relaxed_in": "r²SCAN", "starting_structure": "a calculated one from the Materials Project"}, "values": {"host_band_gap_eV": 5.51, "stable_charges": [1, -1], "transition_levels": [{"charges": "+1/-1", "above_valence_band_eV": 0.84, "below_conduction_band_eV": 4.66}]}, "ground_state": {"method": "r²SCAN", "program": "our DFT code", "energy_above_hull_meV_per_atom": 17, "magnetic_order": "none"}, "notes_on_the_results": {"notes": ["VASP then relaxed the perfect cell and three of the defect's structures in HSE06, on the same lattice. The perfect cell's atoms moved by up to 0.02 Å, which gained 0.04 eV, and the defect's structures were given the same moves beforehand. The valence-band top is the perfect cell's highest level, moved by r²SCAN's step from its k-point to the true top. The gap of 5.51 eV is HSE06's by our DFT code on r²SCAN's structure, plus the 0.01 eV by which relaxing widened it at the cell's k-point.", "With r²SCAN, VASP also relaxed the states that are stable or nearly so in a larger supercell, of 192 atoms whose images lie 14.4 Å apart, and corrected them likewise. That changed their energies by −0.02 eV at +1, −0.01 eV at 0 and −0.01 eV at −1. HSE06 wasn't run in that cell, and its energies at those charges are given the same changes.", "As the Fermi level rises through the gap, the defect's charge goes from +1 to −1. (+1/−1) lies 0.84 eV above the valence-band top and 4.66 eV below the conduction-band bottom. It takes more than one electron at once (negative U), and there the charge 0 lies 0.25 eV higher.", "Counting from the valence-band top, the study from r²SCAN's energies, in HSE06's gap of 5.50 eV on r²SCAN's structure, has (+1/0) unsettled at 0.68 eV; (0/−1) at 0.73 eV. That study's energy at a charge of 0 isn't plain r²SCAN's, whose self-interaction tends to spread a carrier. The trapped hole's energy is taken from its orbital, as calculated in the same structure without that carrier.", "At a charge of −1, it has 7 O at 2.17 to 2.36 Å, where Zr had 7 O at 2.04 to 2.29 Å. At a charge of +1, it has 7 O at 2.12 to 2.36 Å, where Zr had 7 O at 2.04 to 2.29 Å, and lies 0.3 Å off the site, and one O atom has moved 1.0 Å off its site.", "The defect's own relaxation in HSE06 gained 0.04 eV at +1, 0.01 eV at 0 and 0.00 eV at −1. With self-interaction taken out, the study in r²SCAN traps a hole 0.73 eV from the valence-band top, at a charge of 0. Methods can differ by half an eV or more on such a carrier, even on one structure.", "The following capture's numbers are only for information, and aren't settled, since one of its two states isn't counted as stable. At a charge of 0 the defect can capture an electron from the conduction-band bottom, which frees 4.91 eV. The atoms then move, by 2.5 amu^½ Å in mass-weighted distance, and give 1.36 eV to phonons, so the emission peaks at 3.56 eV. Of that relaxation, 0.30 eV is the correction for the cell's size, mostly for the ions' polarisation beyond it. The motion and its forces are only those within the cell. By the forces that set off that motion, the phonons' mean energy is 55 meV, and so the Huang–Rhys factor is 25. That makes the band 0.64 eV wide at half its height in the cold, and 0.73 eV at 300 K. The two states' parabolas cross 2.3 eV up, which is the classical barrier to capture without light. Any error in HSE06's gap passes into these energies. This capture is at the level (0/−1), 0.59 eV above the valence-band top and 4.91 eV below the conduction-band bottom. That isn't among the levels above, since the state at a charge of 0 misses being stable by 0.25 eV where it comes nearest. In that state, with one unpaired electron and 83% of the atoms' spin on two O, it has 7 O at 2.16 to 2.37 Å, where Zr had 7 O at 2.04 to 2.29 Å.", "HSE06 often makes so wide a gap too narrow, by a few tenths of an eV or, in the widest, by over 2 eV, so levels may lie further from one edge or both than is given, and one just inside the true gap may be missed.", "The remaining notes are on the crystal's structure and ground state.", "The crystal lies 17 meV per atom above another structure of this formula, a measured one (COD 2300296) in space group P2_1/c."]}, "run_times": {"this_property": ["Our DFT code, r²SCAN single point (12 atoms, 72 k-points): 4 s on 4 vCPUs (AMD EPYC).", "Our DFT code, HSE06 single point with band energies (12 atoms, 36 k-points, bands at 8 k-points): 55 s on 16 vCPUs (Intel Xeon).", "Our DFT code, r²SCAN single point with band energies (12 atoms, 128 k-points, bands at 4 k-points): 6 s on 4 vCPUs (AMD EPYC).", "Our DFT code, r²SCAN DFPT Γ-point phonons, permittivity and Born charges with their ground state (12 atoms, 72 k-points, further k-points of its own for the field's response): 13 s on 16 vCPUs (AMD EPYC).", "pydefect, finite-size charge corrections, 40 runs: 2 to 4 s each on 4 vCPUs (AMD EPYC), summing to 97 s.", "Its runs, timed or not, include those on the perfect crystal, and the semilocal search for the defect's structures."]}}